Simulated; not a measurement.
{"formula": "NbMnFeSi", "space_group": "F-43m", "property": "band gap", "method": {"name": "HSE06, without phonons or spin–orbit coupling, but for the values that name the coupling", "program": "dft", "known_error": "In our tests on eight compounds of Cr, Fe, Co or Ni without moments, HSE06's gap was always wider than the measured one, by 0.5 to 2.3 eV, about as much as it lay above plain r²SCAN's."}, "notes": ["The change that spin–orbit coupling makes to the gap is from HSE06 made self-consistent with it.", "The remaining notes are on the crystal's structure and ground state.", "r²SCAN puts the magnetic metals Cr, Fe and Co too low in energy beside many of their compounds, so one that has been made can seem unstable, most of all where that element is among its competing phases."], "structure": {"cell": {"a": 5.8}, "sites": [["Nb", "4a", 0, 0, 0], ["Mn", "4c", 0.25, 0.25, 0.25], ["Fe", "4d", 0.75, 0.75, 0.75], ["Si", "4b", 0.5, 0.5, 0.5]], "relaxed_in": "r²SCAN", "starting_structure": "a calculated one from the Open Quantum Materials Database"}, "values": {"band_gap_eV": 0.96, "gap_type": "indirect", "valence_top_at": "Γ", "conduction_bottom_at": "X", "least_direct_gap_eV": 1.28, "least_direct_gap_at": "X", "band_gap_with_spin_orbit_eV": 0.91, "least_direct_gap_with_spin_orbit_eV": 1.2}, "ground_state": {"method": "r²SCAN", "program": "dft", "energy_above_hull_meV_per_atom": 191, "band_gap_eV": 0.19, "magnetic_order": "none"}, "run_times": {"this_property": ["HSE06 single point with band energies (4 atoms, 7×7×7 k-mesh, bands at 3 k-points): 9 s on 16 vCPUs (AMD EPYC).", "r²SCAN+SOC single point with band energies (4 atoms, 6×6×6 k-mesh, with a search for the band edges over many further k-points): 7 s on 4 vCPUs (AMD EPYC).", "HSE06+SOC single point with band energies (4 atoms, 7×7×7 k-mesh, bands at 1 k-point): 42 s on 16 vCPUs (AMD EPYC).", "Together these used 14 vCPU-minutes."]}}